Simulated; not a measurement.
{"formula": "InSBr", "space_group": "P2_1/c", "property": "refractive index and optical absorption", "method": {"name": "r²SCAN+rVV10 by independent particles, moved to HSE06's gap, without excitons, local fields, phonons or spin–orbit coupling", "program": "dft", "known_error": "In our tests on 54 crystals with direct gaps over 1.2 eV, it missed the refractive index measured below the gap by 3% on average, while Abbe numbers were about a quarter too high, and absorption near the edge was often only half the measured."}, "notes": ["Local fields would lower the index and the absorption most for light polarised perpendicular to its layers. In our tests on four layered semiconductors, that index less the one within the layers was 0.2 to 0.6 too high, so a large birefringence may be half the real one, and a small one many times too small or of the wrong sign.", "The onsets share the error of HSE06's gap. In our tests on 150 semiconductors to which it gave 1 to 4 eV, HSE06 missed the measured gap by 0.3 eV on average, and was up to about 1 eV too narrow in ionic ones.", "The remaining notes are on the crystal's structure and ground state.", "The gap in r²SCAN+rVV10 is typically 20 to 30% too narrow, by our tests."], "structure": {"cell": {"a": 6.786, "b": 7.463, "c": 6.84, "beta": 112.97}, "sites": [["In", "4e", 0.0266, 0.1279, 0.2267], ["S", "4e", 0.2193, 0.1236, 0.971], ["Br", "4e", 0.2707, 0.6218, 0.026]], "relaxed_in": "r²SCAN+rVV10", "starting_structure": "a calculated one from the Open Quantum Materials Database"}, "values": {"refractive_index_at_long_wavelengths": 2.25, "electronic_permittivity": 5.04, "refractive_index_at_589_nm": 2.35, "refractive_index_at_589_nm_by_polarisation": {"at 4° from a": 2.26, "nearly perpendicular to the ab plane": 2.37, "along b": 2.41}, "birefringence_at_long_wavelengths": 0.13, "birefringence_at_589_nm": 0.146, "abbe_number": 17, "onset_of_direct_absorption_at_1_per_μm_eV": 3.41, "onset_above_band_gap_eV": 0.19, "onset_of_direct_absorption_at_10_per_μm_eV": 4.07, "direct_absorption_at_589_nm_per_μm": 0, "efficiency_of_an_ideal_solar_cell_0.5_μm_thick_by_direct_absorption_percent": 1.8}, "ground_state": {"method": "r²SCAN+rVV10", "program": "dft", "energy_above_hull_meV_per_atom": 0, "magnetic_order": "none"}, "notes_on_the_results": {"notes": ["Every transition is moved up by 0.56 eV, which makes the least direct gap 3.22 eV, as in HSE06. That is also its band gap.", "The transition across r²SCAN+rVV10's least direct gap, at Γ, is allowed: its Kane energy 2|p|²/m is 1.78 eV, as a mean over polarisations.", "Some polarisation reaches 1 per μm at 3.25 eV, and at 3.74 eV all of them do, a spread of 0.50 eV. The first polarisation lies at 5° from a and the last along b, 90° apart.", "Up to 10 eV, the mean ε₂, smoothed by 0.1 eV, has peaks of 8.0 at 5.6 eV and 8.6 at 7.2 eV."]}, "run_times": {"this_property": ["HSE06 single point with band energies (12 atoms, 36 k-points, bands at 7 k-points): 13 s on 16 vCPUs (Intel Xeon).", "r²SCAN+rVV10 single point with independent-particle optics (12 atoms, 48 k-points, 24-point k-mesh for the optics, 110 bands, k·p interpolation between the k-points): 44 s on 4 vCPUs (Intel Xeon).", "r²SCAN+rVV10 single point with independent-particle optics (12 atoms, 48 k-points, 1 k-point for the optics, 26 empty bands): 23 s on 4 vCPUs (Intel Xeon).", "Together these used 7.9 vCPU-minutes."]}}